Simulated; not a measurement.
{"formula": "Na2SrGeS4", "space_group": "R3c", "property": "relaxed structure and ground state", "method": {"name": "OFR2", "program": "VASP 6.6.1", "in_general": "The crystal is relaxed with density functional theory in VASP, a plane-wave PAW code, using OFR2, a meta-GGA functional that takes the density's Laplacian in place of the orbitals' kinetic energy, with spin. DFT starts from a learned potential's guess (PET-MAD or PET-OMat) where that lies near the starting structure, and from the starting structure too where the guess goes far. A few collinear magnetic orders are tried wherever a moment survives, and the relaxation keeps the starting symmetry unless such an order lowers it. All this is at 0 K, for perfectly ordered crystals, without zero-point energy, spin–orbit coupling, a Hubbard U or long-range dispersion forces. VASP gives the energies, forces and stresses, and our own optimiser moves the atoms and the cell, with the stress corrected for the finite cutoff. In our tests 14 of 17 magnets with up to four atoms gave a result, for 4 to 38 core-hours each, and most larger ones hadn't after three hours on 16 CPUs. Its stress missed its energy's slope by enough to move the volumes of elemental H, Mn and Fe by 4 to 5%, and its forces on Zr were noisy by up to 0.08 eV/Å. Two elements that it doesn't take here converged in it to energies that seem too low by over 0.1 eV per atom, and a compound could do the same.", "caveats": ["In our tests this functional took one or more elements, which it isn't run on, to energies that seem too low by over 0.1 eV per atom. A compound could do the same."]}, "structure": {"cell": {"a": 23.4, "c": 6.888}, "sites": [["Na", "18b", 0.0062, 0.4644, 0], ["Na", "18b", 0.0675, 0.3577, 0.8124], ["Sr", "18b", 0.1451, 0.0098, 0.2731], ["Ge", "18b", -0.0004, 0.1902, 0.776], ["S", "18b", 0.0022, 0.2541, 0.5298], ["S", "18b", 0.0078, 0.1045, 0.6788], ["S", "18b", 0.075, 0.2529, 0.9919], ["S", "18b", 0.1862, 0.4258, 0.6119]], "relaxed_in": "OFR2", "starting_structure": "a measured one from the Crystallography Open Database", "before_relaxation": {"space_group": "R3c", "cell": {"a": 23.543, "c": 6.946}, "sites": [["Na", "18b", 0.0043, 0.465, 0], ["Na", "18b", 0.0636, 0.3544, 0.8247], ["Sr", "18b", 0.1475, 0.0087, 0.2852], ["Ge", "18b", 0.0008, 0.1892, 0.7867], ["S", "18b", 0.0023, 0.2504, 0.5418], ["S", "18b", 0.0067, 0.1022, 0.6912], ["S", "18b", 0.0779, 0.2486, 0.9951], ["S", "18b", 0.1849, 0.4273, 0.6203]]}}, "values": {"volume_Å3_per_atom": 22.68, "density_g_per_cm3": 3.06, "formation_energy_eV_per_atom": -1.261, "band_gap_eV": 2.83, "least_direct_gap_eV": 2.83, "magnetic_order": "none"}, "measured": ["Measured at an unlisted temperature: a = 23.543 Å and c = 6.946 Å (Wu et al., Chemical Science, 2019; COD 1550650). The relaxed volume is 2.0% smaller. In the measured cell, the relaxed fractional coordinates put every atom within 0.16 Å of its measured place."], "notes_on_the_results": {"notes": ["Relaxed Na₂SrGeS₄: space group R3c, 48 atoms in the primitive cell, 22.68 Å³ per atom, 3.06 g/cm³", "Neighbours: Na1 has 6 S at 2.79 to 2.94 Å [NaS₆ octahedron, angles 78 to 100°]. Na2 has 6 S at 2.78 to 3.24 Å. Sr has 7 S at 2.97 to 3.19 Å. Ge has 4 S (2 at 2.21, 1 at 2.22 and 1 at 2.24 Å) [GeS₄ tetrahedron, angles 103 to 114°]. S1 has 1 Ge at 2.24 Å, 5 Na at 2.84 to 3.24 Å and 1 Sr at 3.19 Å. S2 has 1 Ge at 2.21 Å and 3 Sr (1 at 2.97, 1 at 2.99 and 1 at 3.02 Å). S3 has 1 Ge at 2.21 Å, 4 Na (2 at 2.81, 1 at 2.83 and 1 at 3.11 Å) and 1 Sr at 3.13 Å. S4 has 1 Ge at 2.22 Å, 3 Na (1 at 2.78, 1 at 2.79 and 1 at 2.94 Å) and 2 Sr at 3.09 and 3.10 Å. The shortest Na–Na distance is 3.32 Å, Na–Ge 3.38 Å, Na–Sr 3.62 Å and Sr–Ge 3.63 Å.", "DFT ends in this structure both from the starting structure and from a learned potential's guess.", "Formation energy: −1.261 eV per atom, from bcc Na (space group Im-3m), fcc Sr (space group Fm-3m), Ge (space group Fd-3m) and orthorhombic S₈ (space group Fddd).", "Magnetism: no moments survive from a start with parallel spins.", "Band gap (OFR2): 2.83 eV, direct, at Γ."]}, "run_times": {"this_calculation": ["The learned potential PET-MAD, first guess at the structure, which DFT may not use (48 atoms): 16 s on 4 vCPUs (Intel Xeon).", "VASP, OFR2 single point, 3 runs (48 atoms): from 44 min (20 k-points) to 59 min (5 k-points, spin-polarised, light settings) on 16 vCPUs (AMD EPYC), summing to 2.5 h.", "The learned potential PET-OMat, finite-difference Hessian to precondition DFT's relaxation, 2 runs (48 atoms): 15 to 17 s each on 4 vCPUs (Intel Xeon).", "VASP, OFR2 relaxation (48 atoms, 5 k-points, 3 steps): 55 min on 32 vCPUs (AMD EPYC).", "VASP, OFR2 relaxation (48 atoms, 4 k-points, 4 steps): 1.8 h on 16 vCPUs (AMD EPYC).", "VASP, OFR2 single point, with its SCF unconverged (48 atoms, 5 k-points, spin-polarised, light settings): 62 min on 16 vCPUs (AMD EPYC).", "VASP, check of an input that wasn't run, unfinished, 2 runs: 2 s each on 16 vCPUs (AMD EPYC).", "VASP, OFR2 relaxation, with its SCF unconverged (48 atoms, 4 k-points): 98 min on 16 vCPUs (AMD EPYC).", "VASP, OFR2 single point with band energies (48 atoms, 8 k-points, bands at 29 k-points): 74 min on 16 vCPUs (AMD EPYC).", "Together these used 160 vCPU-hours."]}}